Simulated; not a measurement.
{"formula": "C9H5ClINO", "space_group": "P2_1/c", "property": "Bader charges", "method": {"name": "r²SCAN+rVV10, with Bader's analysis of the density", "program": "our DFT code", "known_error": "In our tests on over 100 crystals, our DFT code's and VASP's mean charges of an element differed by 0.01 e in the median, and by about 0.3 e at most, in perchlorates, where our DFT code's match a calculation with all the electrons."}, "notes": ["Sites are numbered by element in the order of the structure's list, and are given only where an element's atoms differ by 0.05 e or more.", "A Bader charge is not an oxidation state: in a salt it's usually smaller, and in an alloy it also counts how the atoms share the space.", "Our own script averages the atoms' charges, and gives any maximum of the density on a bond between two like atoms of a non-metal or metalloid to those atoms.", "The values leave out spin–orbit coupling.", "The remaining notes are on the crystal's structure and ground state.", "In a crystal of molecules, the gap in r²SCAN+rVV10 was typically 35 to 45% narrower than by G₀W₀ in our tests."], "structure": {"cell": {"a": 7.251, "b": 6.858, "c": 19.748, "beta": 106.38}, "sites": [["C", "4e", 0.0682, 0.241, 0.5005], ["C", "4e", 0.059, 0.7421, 0.6136], ["C", "4e", 0.1041, 0.6536, 0.2369], ["C", "4e", 0.11, 0.7378, 0.5518], ["C", "4e", 0.1644, 0.7339, 0.6877], ["C", "4e", 0.2079, 0.6595, 0.3076], ["C", "4e", 0.3271, 0.6149, 0.7105], ["C", "4e", 0.3686, 0.7206, 0.8301], ["C", "4e", 0.4275, 0.6077, 0.7815], ["H", "4e", -0.0212, 0.5605, 0.2192], ["H", "4e", 0.1646, 0.5696, 0.3455], ["H", "4e", 0.3732, 0.5269, 0.6728], ["H", "4e", 0.4479, 0.7153, 0.8855], ["H", "4e", 0.4484, 0.0131, 0.7012], ["O", "4e", 0.1339, 0.2364, 0.4015], ["N", "4e", 0.2148, 0.2265, 0.4742], ["I", "4e", 0.3796, 0.736, 0.5363], ["Cl", "4e", 0.1043, 0.2313, 0.5893]], "relaxed_in": "r²SCAN+rVV10", "starting_structure": "a measured one from the Crystallography Open Database"}, "values": {"mean_charges_e": {"C": 0.1, "H": 0.07, "O": -0.76, "N": -0.57, "I": 0.29, "Cl": -0.18}, "charges_of_unlike_sites_e": {"C1": 0.73, "C2": 0.49, "C3": -0.04, "C4": -0.18, "C5": 0.0, "C6": -0.03, "C7": -0.04, "C8": -0.04, "C9": -0.03}, "mean_basin_volumes_Å3": {"C": 10.7, "H": 6.6, "O": 14.0, "N": 14.2, "I": 43.3, "Cl": 28.7}}, "ground_state": {"method": "r²SCAN+rVV10", "program": "our DFT code", "energy_above_hull_meV_per_atom": 423, "magnetic_order": "none"}, "notes_on_the_results": {"notes": ["The basins leave out 3% of the cell, where the density is under 0.001 electrons per bohr³.", "The remaining notes are on the crystal's structure and ground state.", "Its volume ends 6% smaller than in the measured structure from which it began. The calculation leaves out thermal and zero-point expansion."]}, "run_times": {"this_property": ["Our DFT code, r²SCAN+rVV10 single point with Bader charges (72 atoms, 50 k-points): 58 s on 16 vCPUs (Intel Xeon)."]}}